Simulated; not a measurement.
{"formula": "Ba2Pd5Ga4", "space_group": "Fmmm", "property": "electric field gradients and quadrupole couplings", "method": {"name": "r²SCAN", "program": "our DFT code", "known_error": "In our tests on 74 crystals, 83 quadrupole couplings of various elements lay typically 10% from the measured ones, and within 25% four times in five, though small ones can be far off."}, "notes": ["The gradients are for atoms at rest. Vzz is the tensor's principal value of largest size. A coupling is the size of eQVzz/h, for the isotope's tabulated quadrupole moment Q (Stone, IAEA, INDC(NDS)-0833, 2021). A site's number counts its element's sites in the structure's order."], "caution": "Some of these results are doubtful; see the notes after them.", "structure": {"cell": {"a": 5.855, "b": 10.338, "c": 15.125}, "sites": [["Ba", "8i", 0, 0, 0.3653], ["Pd", "4a", 0, 0, 0], ["Pd", "8e", 0.25, 0.25, 0], ["Pd", "8f", 0.25, 0.25, 0.25], ["Ga", "16m", 0, 0.1632, 0.1271]], "relaxed_in": "r²SCAN", "starting_structure": "a calculated one from the Alexandria database"}, "values": {"sites": {"Ba": {"Vzz_1e21_V_per_m2": -8.18, "asymmetry": 0.86, "isotope": "137Ba", "quadrupole_coupling_size_MHz": 46.7, "highest_NQR_line_MHz": 26.0}, "Pd1": {"Vzz_1e21_V_per_m2": 5.17, "asymmetry": 0.01, "isotope": "105Pd", "quadrupole_coupling_size_MHz": 82.5, "highest_NQR_line_MHz": 24.7}, "Pd2": {"Vzz_1e21_V_per_m2": -5.14, "asymmetry": 0.32, "isotope": "105Pd", "quadrupole_coupling_size_MHz": 82.1, "highest_NQR_line_MHz": 24.2}, "Pd3": {"Vzz_1e21_V_per_m2": 7.75, "asymmetry": 0.57, "isotope": "105Pd", "quadrupole_coupling_size_MHz": 124, "highest_NQR_line_MHz": 35.1}, "Ga": {"Vzz_1e21_V_per_m2": -8.05, "asymmetry": 0.31, "Vzz_axis": "at 36° to its shortest bond (to Pd)", "isotope": "69Ga", "quadrupole_coupling_size_MHz": 33.3, "highest_NQR_line_MHz": 16.9}}}, "ground_state": {"method": "r²SCAN", "program": "our DFT code", "energy_above_hull_meV_per_atom": 26, "magnetic_order": "none"}, "notes_on_the_results": {"notes": ["By Löwdin's projections, Ga's p orbital along the axis of Vzz holds 0.83 electrons, and the two across it 0.67 each on average. These counts move charge from anions to cations, so they compare only between sites with like neighbours, and to about 0.03 electron. In our tests an imbalance of under 0.2 electron followed the gradient poorly.", "The gradient at Pd1, Pd2 and Pd3 is what is left of large parts that cancel. In our repeats of gradients over 0.3 × 10²¹ V/m² that passed our other checks, our DFT code's and VASP's sizes differed by over a quarter at 3 of 36 sites of Pd and 12 of 55 of Pt.", "At Ba, Pd1, Pd2 and Pd3, a coarser mesh of k-points may change the gradient by up to a quarter, or by 0.04 × 10²¹ V/m² where it is small.", "Where the asymmetry is near 1, Vzz's sign and axis say little."]}, "run_times": {"this_property": ["Our DFT code, r²SCAN single point with electric field gradients, 2 runs (11 atoms): 13 s (480 k-points) and 22 s (864 k-points) on 16 vCPUs (AMD EPYC).", "Our DFT code, r²SCAN single point (11 atoms, 480 k-points): 21 s on 16 vCPUs (AMD EPYC).", "Together these used 15 vCPU-minutes."]}}